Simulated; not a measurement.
{"formula": "La2GaN3", "space_group": "C2/c", "property": "self-trapping of a carrier as a small polaron", "of": {"carrier": "hole"}, "method": {"name": "r²SCAN supercell at one k-point, searched from several distortions in PBEsol, with the carrier's self-interaction avoided by taking its energy from an orbital of the distorted, neutral cell and its forces from a run with a twentieth of it", "program": "VASP 6.6.1, with our DFT code for the permittivities", "known_error": "In 34 cases in oxides and halides, of which only three were free holes, it agreed with measurement on whether a carrier traps itself."}, "notes": ["A starting distortion around a single atom was calculated for N, and for no other element. A lower state may have been missed, since the starting structures covered three of the four sites of N.", "Only a few of the crystal's bonds and sites were distorted, so a trap elsewhere isn't ruled out.", "The remaining notes are on the crystal's structure and ground state.", "The gap in r²SCAN is typically 20 to 30% too narrow, by our tests."], "values": {"trapping_energy_eV": 0.0}, "structure": {"cell": {"a": 5.714, "b": 10.932, "c": 11.993, "beta": 93.48}, "sites": [["La", "8f", 0.2391, 0.1053, 0.4252], ["La", "8f", 0.2395, 0.2068, 0.8491], ["Ga", "8f", 0.2308, 0.4985, 0.3372], ["N", "4e", 0, 0.5982, 0.25], ["N", "4e", 0, 0.9926, 0.25], ["N", "8f", 0.1741, 0.3229, 0.3703], ["N", "8f", 0.2176, 0.1005, 0.0286]], "relaxed_in": "r²SCAN", "starting_structure": "a calculated one from the Materials Project"}, "ground_state": {"method": "r²SCAN", "program": "our DFT code", "energy_above_hull_meV_per_atom": 0, "magnetic_order": "none"}, "notes_on_the_results": {"notes": ["The supercell has 72 atoms, and its images lie 10.2 Å apart. In that cell, at one mean-value k-point, away from Γ, VASP relaxed three starting distortions with PBEsol, in which none bound the hole, and then the likeliest of them with r²SCAN. In r²SCAN, at that k-point, the undistorted cell's highest filled orbital is 75% on N, 15% on La and 9% on Ga, counting only what lies within spheres about the atoms.", "No self-trapped hole was found. From the likeliest starting structure it spread too far to count as localised in both functionals, even when the forces that it exerts on the atoms were artificially increased. So the trapping energy is given as 0. A large polaron, wider than the cell, isn't ruled out."]}, "run_times": {"this_property": ["Our DFT code, r²SCAN single point (24 atoms, 30 k-points): 16 s on 4 vCPUs (AMD EPYC).", "Our DFT code, r²SCAN DFPT Γ-point phonons, permittivity and Born charges with their ground state (24 atoms, 48 k-points, further k-points of its own for the field's response): 1.7 min on 16 vCPUs (AMD EPYC).", "pydefect, finite-size charge corrections, 4 runs: 2 to 3 s each on 4 vCPUs (AMD EPYC), summing to 11 s."]}}